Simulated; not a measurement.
{"material": "Ag on GaSb(110)", "family": "semiconductors under one contact", "design": {"semiconductor": "GaSb", "face": "(110)", "contact": "Ag"}, "name": "Ag on GaSb(110)", "semiconductor": "GaSb", "semiconductor_face": "(110)", "contact": "Ag", "contact_structure": "fcc", "contact_space_group": "Fm-3m", "spin": "none, so any magnetic order is left out", "terminating_element": null, "segregated_element": null, "method": "Periodic cells of alternating semiconductor and contact, each with two interfaces and its own orientation of the contact, which takes the strain. The learned potential PET-MAD chose each cell's endings and arrangement. Our DFT code then relaxed all but the semiconductor's middle in r²SCAN (PAW, 480 eV). A barrier joins r²SCAN's Fermi level to the bulk's HSE06 band edges through the electrostatic potential in that middle, with spin–orbit coupling in the valence edge. It and the interface energy are means of the cell's two interfaces. The interface energy is against the bulk semiconductor and the strained contact, whose strain energy is the learned potential's, at the chemical potentials given, which are in the middle of any range that is left free, and against the pure element for any added atoms. That with no reservoir has each cell at the potentials that favour it least, of those that the two crystals allow. A relaxation has settled once its forces are under 0.12 eV/Å and the next step promises under 0.03 eV, or once they are under 0.35 eV/Å and two steps have gained under 0.03 eV.", "check_against_measurements": {"summary": "The calculated electron barriers were compared with 84 published values, for cleanly laid metals and a few silicides on 16 semiconductors, and their difference between two semiconductors under one contact was 0.42 eV off (root mean square), or 0.38 eV without two partly finished cases. Diamond, SiC, GaN and ZnO were then set aside, as their barriers had been 0.6 to 1.2 eV off in separate checks of changing the contact, and on the other eleven it was 0.30 eV off, against 0.58 eV for predicting none, with barriers that were 0.16 eV too low on average, and nearly 0.4 eV on ZnS, ZnTe and CdTe. The difference between two contacts on one III–V crystal was worse than predicting none, and so was that between two nitrides or other such compounds on Si or Ge. On Ge, counting a later comparison, six of the seven contacts that were calculated under 0.35 eV measure 0.49 to 0.60. The ordered alloys, InAs, GaSb, AlSb, AlP, BP, BAs, BeTe, CdSe, the polar faces of CdS, compound contacts on any of these but Si and Ge, hole barriers, interface energies and the effect of changing the face are unchecked.", "properties": {"electron barrier": {"bar": "missed, with an error in a change of 0.42 eV, against a bar of 0.40 and 1.50 for predicting no change, once two partly finished cases are counted", "least_change_taken_as_resolved": "0.45 eV"}}, "failed": {"a barrier's change between two contacts on one III–V crystal": "an error in a change of 0.22 eV, against a bar of 0.40 and 0.17 for predicting no change", "a barrier's change between two nitrides or other such compounds on Si or Ge": "an error in a change of 0.36 eV, against a bar of 0.40 and 0.26 for predicting no change"}}, "notes": ["every interface is clean and at 0 K; the search lets the outer 3 to 4 Å of each crystal mix, which for a reactive metal can take up most or all of the contact, as that may be only 11 Å thick", "the search is short and can miss the lowest arrangement, and the barriers have no image lowering or band bending", "the k-mesh is shifted to leave out the zone's centre, so states at a band's very edge aren't sampled; a negative barrier means that the Fermi level lies in the band, and its size is rough", "VASP supplied the band edges' small steps from the k-mesh to the true extrema, and the spin–orbit shift"], "electron_barrier_eV": 0.41, "hole_barrier_eV": 0.12, "hse06_band_gap_eV": 0.54, "interface_energy_J_per_m2": 0.64, "interface_energy_with_no_reservoir_J_per_m2": 0.64, "values_are": "means over the cells", "cells_without_a_result": 0, "barrier_standard_error_eV": 0.07, "barrier_standard_error_is": "from the 0.14 eV by which such a contact's cells usually scatter", "chemical_potentials_against_the_elements_eV": {"Ga": -0.23, "Sb": -0.23, "Ag": 0.0}, "cells": [{"contact_face": "(111)", "contact_strains_percent": [2.9, -3.5], "area_angstrom2": 79.8, "formula": "Ag66Ga36Sb36", "electron_barrier_eV": 0.38, "hole_barrier_eV": 0.16, "interface_energy_J_per_m2": 0.59, "k_mesh": [4, 4, 1], "largest_force_eV_per_angstrom": 0.028, "relaxation_settled": true, "thickest_mixed_layer_angstrom": 0.0, "contact_atoms": 66, "contact_atoms_over_3.6_angstrom_from_the_semiconductors": 44, "structure_from_the_learned_potential": {"lattice_angstrom": [[4.336, 6.132, 0.0], [-8.672, 6.132, 0.0], [4.249, -2.517, 40.505]], "species": ["Ag", "Ag", "Ag", "Ag", "Ag", "Ag", "Ag", "Ag", "Ag", "Ag", "Ag", "Ag", "Ag", "Ag", "Ag", "Ag", "Ag", "Ag", "Ag", "Ag", "Ag", "Ag", "Ga", "Ga", "Ga", "Sb", "Sb", "Sb", "Sb", "Sb", "Sb", "Ga", "Ga", "Ga", "Ga", "Ga", "Ga", "Sb", "Sb", "Sb", "Sb", "Sb", "Sb", "Ga", "Ga", "Ga", "Sb", "Sb", "Sb", "Ga", "Ga", "Ga", "Sb", "Sb", "Sb", "Ga", "Ga", "Ga", "Sb", "Sb", "Sb", "Ga", "Ga", "Ga", "Sb", "Sb", "Sb", "Ga", "Ga", "Ga", "Sb", "Sb", "Sb", "Ga", "Ga", "Ga", "Sb", "Sb", "Sb", "Ga", "Ga", "Ga", "Ga", "Ga", "Ga", "Sb", "Sb", "Sb", "Sb", "Sb", "Sb", "Ga", "Ga", "Ga", "Ag", "Ag", "Ag", "Ag", "Ag", "Ag", "Ag", "Ag", "Ag", "Ag", "Ag", "Ag", "Ag", "Ag", "Ag", "Ag", "Ag", "Ag", "Ag", "Ag", "Ag", "Ag", "Ag", "Ag", "Ag", "Ag", "Ag", "Ag", "Ag", "Ag", "Ag", "Ag", "Ag", "Ag", "Ag", "Ag", "Ag", "Ag", "Ag", "Ag", "Ag", "Ag", "Ag", "Ag"], "cartesian_positions_angstrom": [[-3.815, 6.903, -16.737], [-6.598, 8.0, -16.711], [4.043, 6.35, -16.697], [1.293, 7.442, -16.693], [-1.441, 8.574, -16.704], [-6.225, 5.184, -16.673], [-1.094, 5.775, -16.667], [-0.683, 3.008, -16.655], [-4.264, 9.677, -16.653], [1.683, 4.642, -16.633], [-3.454, 4.098, -16.62], [-5.458, 6.714, -14.448], [-3.094, 8.491, -14.382], [-0.346, 7.35, -14.357], [2.422, 6.14, -14.317], [0.418, 1.772, -14.329], [-2.317, 2.868, -14.288], [-2.74, 5.628, -14.27], [-3.569, 11.213, -14.276], [0.022, 4.559, -14.206], [-5.89, 9.505, -14.15], [-5.081, 3.991, -14.063], [-4.335, 6.042, -12.055], [4.299, 6.141, -11.998], [0.024, 6.018, -11.986], [-6.502, 7.743, -11.943], [-2.13, 7.671, -11.918], [2.121, 7.706, -11.862], [-4.32, 10.75, -9.805], [-4.342, 4.616, -9.797], [0.006, 4.579, -9.764], [-2.162, 9.217, -9.747], [-6.476, 9.225, -9.731], [-2.18, 3.1, -9.697], [-4.335, 6.129, -7.603], [-4.325, 12.258, -7.608], [-0.002, 6.131, -7.598], [-2.17, 7.665, -7.591], [-6.496, 7.664, -7.586], [2.171, 7.652, -7.574], [-4.336, 4.599, -5.42], [-4.336, 10.731, -5.42], [0.0, 4.599, -5.42], [-2.168, 9.198, -5.42], [-6.504, 9.198, -5.42], [-2.168, 3.066, -5.42], [-2.168, 7.665, -3.252], [-6.504, 7.665, -3.252], [-2.168, 1.533, -3.252], [-4.336, 6.132, -3.252], [-4.336, 12.264, -3.252], [0.0, 6.132, -3.252], [-4.336, 4.599, -1.084], [-4.336, 10.731, -1.084], [0.0, 4.599, -1.084], [-2.168, 9.198, -1.084], [-6.504, 9.198, -1.084], [-2.168, 3.066, -1.084], [-2.168, 7.665, 1.084], [-6.504, 7.665, 1.084], [-2.168, 1.533, 1.084], [-4.336, 6.132, 1.084], [4.336, 6.132, 1.084], [0.0, 6.132, 1.084], [-4.336, 4.599, 3.252], [-4.336, 10.731, 3.252], [0.0, 4.599, 3.252], [-2.168, 9.198, 3.252], [-6.504, 9.198, 3.252], [-2.168, 3.066, 3.252], [-2.168, 7.665, 5.42], [-6.504, 7.665, 5.42], [-2.168, 1.533, 5.42], [-4.336, 6.132, 5.42], [4.336, 6.132, 5.42], [0.0, 6.132, 5.42], [-4.337, 10.722, 7.575], [-0.009, 4.59, 7.586], [-4.341, 4.596, 7.591], [-6.507, 9.197, 7.596], [-2.179, 3.061, 7.604], [-2.168, 9.187, 7.609], [-0.019, 0.043, 9.693], [-4.321, 6.15, 9.744], [-0.014, 6.138, 9.744], [-6.503, 7.651, 9.768], [2.14, 7.668, 9.79], [-2.166, 7.678, 9.809], [-4.378, 10.792, 11.865], [0.009, 4.571, 11.901], [-4.331, 4.649, 11.95], [-6.476, 9.114, 11.973], [-2.22, 9.19, 12.009], [-2.171, 2.925, 12.065], [-3.621, 6.553, 14.1], [1.524, 7.182, 14.108], [-6.4, 7.728, 14.222], [-4.403, 12.164, 14.268], [-0.485, 2.662, 14.287], [-1.306, 8.254, 14.299], [1.888, 4.392, 14.318], [-6.01, 4.95, 14.321], [-4.003, 9.3, 14.336], [-0.831, 5.533, 14.347], [-3.208, 3.777, 14.454], [-5.263, 6.477, 16.63], [2.606, 5.916, 16.634], [0.644, 1.428, 16.64], [-0.12, 7.04, 16.648], [-2.923, 8.111, 16.675], [-5.671, 9.258, 16.677], [-3.291, 10.917, 16.679], [-2.497, 5.364, 16.681], [0.25, 4.224, 16.702], [-2.103, 2.554, 16.713], [-4.898, 3.677, 16.728], [-1.006, 1.301, 19.054], [-1.404, 4.093, 19.08], [-4.162, 5.22, 19.056], [-6.916, 6.324, 19.043], [0.967, 5.77, 19.042], [-1.795, 6.887, 19.053], [-4.568, 7.997, 19.057], [1.352, 2.968, 19.059], [0.564, 8.551, 19.072], [-2.208, 9.662, 19.08], [-4.949, 10.788, 19.051], [-0.302, 2.828, 21.46], [-0.695, 5.632, 21.422], [-3.459, 6.747, 21.45], [-6.221, 7.858, 21.46], [1.662, 7.294, 21.448], [-1.096, 8.414, 21.463], [-3.854, 9.522, 21.459], [2.076, 4.512, 21.415], [-3.063, 3.95, 21.436], [-5.819, 5.077, 21.434], [-8.565, 6.188, 21.434]]}, "structure_relaxed_in_r2scan": {"lattice_angstrom": [[4.336, 6.132, 0.0], [-8.672, 6.132, 0.0], [4.263, -2.444, 40.469]], "species": ["Ag", "Ag", "Ag", "Ag", "Ag", "Ag", "Ag", "Ag", "Ag", "Ag", "Ag", "Ag", "Ag", "Ag", "Ag", "Ag", "Ag", "Ag", "Ag", "Ag", "Ag", "Ag", "Ga", "Ga", "Ga", "Sb", "Sb", "Sb", "Sb", "Sb", "Sb", "Ga", "Ga", "Ga", "Ga", "Ga", "Ga", "Sb", "Sb", "Sb", "Sb", "Sb", "Sb", "Ga", "Ga", "Ga", "Sb", "Sb", "Sb", "Ga", "Ga", "Ga", "Sb", "Sb", "Sb", "Ga", "Ga", "Ga", "Sb", "Sb", "Sb", "Ga", "Ga", "Ga", "Sb", "Sb", "Sb", "Ga", "Ga", "Ga", "Sb", "Sb", "Sb", "Ga", "Ga", "Ga", "Sb", "Sb", "Sb", "Ga", "Ga", "Ga", "Ga", "Ga", "Ga", "Sb", "Sb", "Sb", "Sb", "Sb", "Sb", "Ga", "Ga", "Ga", "Ag", "Ag", "Ag", "Ag", "Ag", "Ag", "Ag", "Ag", "Ag", "Ag", "Ag", "Ag", "Ag", "Ag", "Ag", "Ag", "Ag", "Ag", "Ag", "Ag", "Ag", "Ag", "Ag", "Ag", "Ag", "Ag", "Ag", "Ag", "Ag", "Ag", "Ag", "Ag", "Ag", "Ag", "Ag", "Ag", "Ag", "Ag", "Ag", "Ag", "Ag", "Ag", "Ag", "Ag"], "cartesian_positions_angstrom": [[-3.806, 6.892, -16.724], [-6.59, 7.997, -16.691], [4.044, 6.334, -16.682], [1.303, 7.438, -16.682], [-1.426, 8.565, -16.683], [-6.218, 5.181, -16.662], [-1.091, 5.762, -16.654], [-0.675, 2.989, -16.641], [-4.254, 9.66, -16.643], [1.685, 4.639, -16.625], [-3.443, 4.086, -16.619], [-5.445, 6.726, -14.438], [-3.063, 8.502, -14.377], [-0.344, 7.351, -14.357], [2.419, 6.139, -14.301], [0.425, 1.771, -14.325], [-2.305, 2.868, -14.28], [-2.737, 5.629, -14.282], [-3.578, 11.211, -14.283], [0.02, 4.553, -14.196], [-5.885, 9.5, -14.146], [-5.062, 3.999, -14.068], [-4.352, 5.976, -12.072], [4.301, 6.146, -12.005], [0.039, 6.046, -11.985], [-6.493, 7.73, -11.919], [-2.164, 7.641, -11.899], [2.132, 7.73, -11.835], [-4.326, 10.754, -9.804], [-4.36, 4.615, -9.776], [0.005, 4.594, -9.766], [-2.174, 9.215, -9.739], [-6.482, 9.237, -9.724], [-2.182, 3.126, -9.676], [-4.345, 6.133, -7.595], [-4.331, 12.257, -7.608], [-0.007, 6.133, -7.598], [-2.176, 7.667, -7.59], [-6.504, 7.671, -7.588], [2.168, 7.658, -7.577], [-4.336, 4.599, -5.42], [-4.336, 10.731, -5.42], [0.0, 4.599, -5.42], [-2.168, 9.198, -5.42], [-6.504, 9.198, -5.42], [-2.168, 3.066, -5.42], [-2.168, 7.665, -3.252], [-6.504, 7.665, -3.252], [-2.168, 1.533, -3.252], [-4.336, 6.132, -3.252], [-4.336, 12.264, -3.252], [0.0, 6.132, -3.252], [-4.336, 4.599, -1.084], [-4.336, 10.731, -1.084], [0.0, 4.599, -1.084], [-2.168, 9.198, -1.084], [-6.504, 9.198, -1.084], [-2.168, 3.066, -1.084], [-2.168, 7.665, 1.084], [-6.504, 7.665, 1.084], [-2.168, 1.533, 1.084], [-4.336, 6.132, 1.084], [4.336, 6.132, 1.084], [0.0, 6.132, 1.084], [-4.336, 4.599, 3.252], [-4.336, 10.731, 3.252], [0.0, 4.599, 3.252], [-2.168, 9.198, 3.252], [-6.504, 9.198, 3.252], [-2.168, 3.066, 3.252], [-2.168, 7.665, 5.42], [-6.504, 7.665, 5.42], [-2.168, 1.533, 5.42], [-4.336, 6.132, 5.42], [4.336, 6.132, 5.42], [0.0, 6.132, 5.42], [-4.333, 10.726, 7.579], [-0.008, 4.594, 7.588], [-4.337, 4.602, 7.588], [-6.506, 9.199, 7.597], [-2.179, 3.064, 7.597], [-2.164, 9.19, 7.606], [-0.009, 0.059, 9.681], [-4.316, 6.158, 9.73], [-0.013, 6.142, 9.734], [-6.493, 7.659, 9.766], [2.14, 7.671, 9.778], [-2.164, 7.685, 9.801], [-4.373, 10.806, 11.854], [-0.018, 4.564, 11.89], [-4.332, 4.655, 11.934], [-6.479, 9.129, 11.974], [-2.22, 9.184, 12.023], [-2.186, 2.896, 12.078], [-3.625, 6.521, 14.12], [1.53, 7.153, 14.106], [-6.409, 7.703, 14.213], [-4.4, 12.142, 14.276], [-0.493, 2.64, 14.3], [-1.324, 8.228, 14.314], [1.885, 4.362, 14.342], [-6.011, 4.928, 14.331], [-4.012, 9.273, 14.328], [-0.82, 5.516, 14.356], [-3.216, 3.748, 14.45], [-5.28, 6.457, 16.632], [2.594, 5.892, 16.642], [0.641, 1.418, 16.64], [-0.13, 7.026, 16.658], [-2.935, 8.096, 16.671], [-5.673, 9.235, 16.676], [-3.301, 10.904, 16.676], [-2.508, 5.345, 16.681], [0.237, 4.216, 16.699], [-2.109, 2.528, 16.702], [-4.907, 3.664, 16.72], [-1.008, 1.3, 19.039], [-1.405, 4.092, 19.067], [-4.167, 5.222, 19.052], [-6.92, 6.33, 19.038], [0.962, 5.776, 19.044], [-1.8, 6.886, 19.043], [-4.569, 7.996, 19.04], [1.359, 2.975, 19.048], [0.571, 8.56, 19.057], [-2.208, 9.664, 19.068], [-4.946, 10.787, 19.041], [-0.288, 2.851, 21.444], [-0.695, 5.649, 21.406], [-3.455, 6.781, 21.437], [-6.205, 7.873, 21.447], [1.673, 7.32, 21.442], [-1.081, 8.429, 21.447], [-3.852, 9.553, 21.449], [2.085, 4.537, 21.403], [-3.059, 3.984, 21.432], [-5.817, 5.092, 21.416], [-8.564, 6.218, 21.418]]}}, {"contact_face": "(111)", "contact_strains_percent": [-0.4, -2.4], "area_angstrom2": 106.4, "formula": "Ag90Ga48Sb48", "electron_barrier_eV": 0.42, "hole_barrier_eV": 0.12, "interface_energy_J_per_m2": 0.65, "k_mesh": [4, 2, 1], "largest_force_eV_per_angstrom": 0.049, "relaxation_settled": true, "thickest_mixed_layer_angstrom": 0.0, "contact_atoms": 90, "contact_atoms_over_3.6_angstrom_from_the_semiconductors": 60, "structure_from_the_learned_potential": {"lattice_angstrom": [[-8.672, 0.0, 0.0], [-4.336, -12.264, 0.0], [0.616, -0.95, 40.702]], "species": ["Ag", "Ag", "Ag", "Ag", "Ag", "Ag", "Ag", "Ag", "Ag", "Ag", "Ag", "Ag", "Ag", "Ag", "Ag", "Ag", "Ag", "Ag", "Ag", "Ag", "Ag", "Ag", "Ag", "Ag", "Ag", "Ag", "Ag", "Ag", "Ag", "Ag", "Ga", "Ga", "Ga", "Sb", "Sb", "Ga", "Sb", "Sb", "Sb", "Ga", "Sb", "Sb", "Ga", "Ga", "Sb", "Ga", "Ga", "Ga", "Sb", "Ga", "Sb", "Sb", "Ga", "Sb", "Sb", "Sb", "Sb", "Sb", "Ga", "Ga", "Ga", "Ga", "Sb", "Sb", "Sb", "Sb", "Ga", "Ga", "Ga", "Ga", "Sb", "Sb", "Sb", "Sb", "Ga", "Ga", "Ga", "Ga", "Sb", "Sb", "Sb", "Sb", "Ga", "Ga", "Ga", "Ga", "Sb", "Sb", "Sb", "Sb", "Ga", "Ga", "Ga", "Ga", "Sb", "Sb", "Sb", "Sb", "Ga", "Ga", "Ga", "Ga", "Sb", "Ga", "Ga", "Sb", "Sb", "Sb", "Ga", "Ga", "Ga", "Ga", "Sb", "Ga", "Sb", "Sb", "Ga", "Sb", "Sb", "Sb", "Ga", "Sb", "Sb", "Ga", "Ga", "Ga", "Ag", "Ag", "Ag", "Ag", "Ag", "Ag", "Ag", "Ag", "Ag", "Ag", "Ag", "Ag", "Ag", "Ag", "Ag", "Ag", "Ag", "Ag", "Ag", "Ag", "Ag", "Ag", "Ag", "Ag", "Ag", "Ag", "Ag", "Ag", "Ag", "Ag", "Ag", "Ag", "Ag", "Ag", "Ag", "Ag", "Ag", "Ag", "Ag", "Ag", "Ag", "Ag", "Ag", "Ag", "Ag", "Ag", "Ag", "Ag", "Ag", "Ag", "Ag", "Ag", "Ag", "Ag", "Ag", "Ag", "Ag", "Ag", "Ag", "Ag"], "cartesian_positions_angstrom": [[-9.028, -4.094, -16.822], [-3.277, -4.098, -16.805], [-10.482, -11.474, -16.771], [-6.14, -4.103, -16.8], [-7.59, -11.469, -16.751], [-7.581, -6.569, -16.769], [-4.711, -11.456, -16.726], [-10.493, -6.572, -16.768], [-9.032, -9.019, -16.723], [-4.711, -6.554, -16.745], [-3.271, -9.008, -16.703], [-6.142, -9.0, -16.707], [-7.586, -1.686, -16.651], [-4.704, -1.7, -16.659], [-1.822, -1.688, -16.615], [-1.797, -4.8, -14.55], [-7.623, -4.857, -14.499], [-4.71, -0.038, -14.425], [-7.587, 0.0, -14.4], [-10.486, -9.736, -14.385], [-4.678, -4.835, -14.419], [-1.821, -0.013, -14.335], [-9.029, -7.319, -14.339], [-7.596, -9.757, -14.333], [-3.275, -7.304, -14.27], [-4.704, -9.759, -14.23], [-6.127, -7.309, -14.203], [-6.149, -2.456, -14.082], [-9.03, -2.382, -14.026], [-3.264, -2.399, -13.807], [-8.719, -6.015, -12.079], [-0.063, -0.158, -12.024], [-4.356, -6.211, -12.036], [-10.779, -10.912, -11.944], [-6.464, -4.47, -11.944], [-4.162, -0.155, -11.916], [-6.457, -10.644, -11.895], [-2.273, -4.463, -11.86], [-8.688, -7.62, -9.885], [-10.824, -9.215, -9.841], [-4.315, -7.668, -9.812], [-8.681, -1.539, -9.756], [-6.512, -9.121, -9.723], [-6.491, -3.023, -9.71], [-4.306, -1.538, -9.686], [-2.162, -3.048, -9.631], [-8.662, -6.175, -7.633], [-4.328, -6.153, -7.612], [-10.84, -10.697, -7.614], [-8.665, 0.021, -7.596], [-6.502, -4.621, -7.59], [-6.506, -10.71, -7.591], [-8.679, -12.227, -7.563], [-2.151, -4.643, -7.546], [-8.672, -7.665, -5.42], [-4.336, -7.665, -5.42], [-4.336, -1.533, -5.42], [-8.672, -1.533, -5.42], [-6.504, -3.066, -5.42], [-2.168, -3.066, -5.42], [-6.504, -9.198, -5.42], [-10.84, -9.198, -5.42], [-6.504, -4.599, -3.252], [-2.168, -4.599, -3.252], [-6.504, -10.731, -3.252], [-10.84, -10.731, -3.252], [-4.336, 0.0, -3.252], [0.0, 0.0, -3.252], [-4.336, -6.132, -3.252], [-8.672, -6.132, -3.252], [-4.336, -1.533, -1.084], [-8.672, -1.533, -1.084], [-4.336, -7.665, -1.084], [-8.672, -7.665, -1.084], [-6.504, -9.198, -1.084], [-10.84, -9.198, -1.084], [-2.168, -3.066, -1.084], [-6.504, -3.066, -1.084], [-6.504, -10.731, 1.084], [-10.84, -10.731, 1.084], [-2.168, -4.599, 1.084], [-6.504, -4.599, 1.084], [-4.336, -6.132, 1.084], [-8.672, -6.132, 1.084], [0.0, 0.0, 1.084], [-4.336, 0.0, 1.084], [-4.336, -7.665, 3.252], [-8.672, -7.665, 3.252], [-8.672, -1.533, 3.252], [-4.336, -1.533, 3.252], [-2.168, -3.066, 3.252], [-6.504, -3.066, 3.252], [-10.84, -9.198, 3.252], [-6.504, -9.198, 3.252], [-2.168, -4.599, 5.42], [-6.504, -4.599, 5.42], [-10.84, -10.731, 5.42], [-6.504, -10.731, 5.42], [0.0, 0.0, 5.42], [-4.336, 0.0, 5.42], [-8.672, -6.132, 5.42], [-4.336, -6.132, 5.42], [-8.669, -1.582, 7.543], [-6.518, -9.167, 7.573], [-10.839, -9.173, 7.59], [-4.341, -1.555, 7.594], [-4.345, -7.644, 7.595], [-8.677, -7.634, 7.612], [-2.172, -3.091, 7.614], [-6.502, -3.108, 7.631], [-4.339, -12.235, 9.612], [-8.672, -12.231, 9.724], [-6.49, -10.737, 9.708], [-4.354, -6.061, 9.735], [-10.858, -10.74, 9.742], [-2.156, -4.603, 9.816], [-8.676, -6.167, 9.846], [-6.541, -4.572, 9.872], [-8.74, -1.368, 11.845], [-4.313, -7.598, 11.899], [-6.374, -9.345, 11.941], [-4.316, -1.438, 11.951], [-8.671, -7.872, 11.945], [-2.145, -3.107, 12.012], [-10.949, -9.402, 12.028], [-6.571, -2.985, 12.055], [-5.542, -11.727, 13.922], [-11.32, -11.707, 14.019], [-8.435, -11.767, 14.146], [-4.082, -4.374, 14.183], [-9.89, -4.352, 14.239], [-2.642, -6.815, 14.25], [-6.974, -4.358, 14.284], [-4.096, -9.331, 14.331], [-5.544, -6.808, 14.327], [-2.634, -1.924, 14.418], [-8.431, -6.766, 14.408], [-9.872, -9.328, 14.421], [-6.984, -9.358, 14.44], [-5.565, -1.931, 14.472], [-8.414, -1.896, 14.532], [-2.633, -0.216, 16.667], [-2.647, -5.149, 16.667], [-5.548, -0.215, 16.702], [-5.531, -5.139, 16.681], [-8.426, -0.202, 16.731], [-8.431, -5.121, 16.702], [-4.085, -7.606, 16.726], [-11.33, -10.06, 16.746], [-5.519, -10.062, 16.742], [-6.975, -7.594, 16.74], [-9.885, -7.596, 16.743], [-8.434, -10.065, 16.762], [-4.087, -2.702, 16.786], [-1.208, -2.689, 16.803], [-6.98, -2.685, 16.826], [-5.532, -3.485, 19.16], [-8.43, -3.479, 19.176], [-6.98, -5.924, 19.11], [-2.644, -3.485, 19.159], [-9.873, -5.925, 19.113], [-8.425, -8.388, 19.146], [-4.088, -5.931, 19.098], [-11.317, -8.39, 19.155], [-9.875, -10.842, 19.146], [-5.536, -8.389, 19.148], [-4.09, -10.838, 19.158], [-6.981, -1.02, 19.183], [-6.976, -10.844, 19.132], [-1.202, -1.022, 19.171], [-4.086, -1.022, 19.138], [-6.976, -4.261, 21.54], [-9.873, -4.26, 21.552], [-8.425, -6.726, 21.515], [-4.088, -4.264, 21.532], [-2.645, -6.723, 21.517], [-9.869, -9.184, 21.57], [-5.532, -6.722, 21.512], [-4.088, -9.176, 21.579], [-11.319, -11.626, 21.566], [-6.98, -9.183, 21.562], [-5.533, -11.627, 21.563], [-8.427, -1.824, 21.625], [-8.421, -11.631, 21.538], [-2.644, -1.826, 21.602], [-5.531, -1.825, 21.583]]}, "structure_relaxed_in_r2scan": {"lattice_angstrom": [[-8.672, 0.0, 0.0], [-4.336, -12.264, 0.0], [0.682, -0.942, 40.69]], "species": ["Ag", "Ag", "Ag", "Ag", "Ag", "Ag", "Ag", "Ag", "Ag", "Ag", "Ag", "Ag", "Ag", "Ag", "Ag", "Ag", "Ag", "Ag", "Ag", "Ag", "Ag", "Ag", "Ag", "Ag", "Ag", "Ag", "Ag", "Ag", "Ag", "Ag", "Ga", "Ga", "Ga", "Sb", "Sb", "Ga", "Sb", "Sb", "Sb", "Ga", "Sb", "Sb", "Ga", "Ga", "Sb", "Ga", "Ga", "Ga", "Sb", "Ga", "Sb", "Sb", "Ga", "Sb", "Sb", "Sb", "Sb", "Sb", "Ga", "Ga", "Ga", "Ga", "Sb", "Sb", "Sb", "Sb", "Ga", "Ga", "Ga", "Ga", "Sb", "Sb", "Sb", "Sb", "Ga", "Ga", "Ga", "Ga", "Sb", "Sb", "Sb", "Sb", "Ga", "Ga", "Ga", "Ga", "Sb", "Sb", "Sb", "Sb", "Ga", "Ga", "Ga", "Ga", "Sb", "Sb", "Sb", "Sb", "Ga", "Ga", "Ga", "Ga", "Sb", "Ga", "Ga", "Sb", "Sb", "Sb", "Ga", "Ga", "Ga", "Ga", "Sb", "Ga", "Sb", "Sb", "Ga", "Sb", "Sb", "Sb", "Ga", "Sb", "Sb", "Ga", "Ga", "Ga", "Ag", "Ag", "Ag", "Ag", "Ag", "Ag", "Ag", "Ag", "Ag", "Ag", "Ag", "Ag", "Ag", "Ag", "Ag", "Ag", "Ag", "Ag", "Ag", "Ag", "Ag", "Ag", "Ag", "Ag", "Ag", "Ag", "Ag", "Ag", "Ag", "Ag", "Ag", "Ag", "Ag", "Ag", "Ag", "Ag", "Ag", "Ag", "Ag", "Ag", "Ag", "Ag", "Ag", "Ag", "Ag", "Ag", "Ag", "Ag", "Ag", "Ag", "Ag", "Ag", "Ag", "Ag", "Ag", "Ag", "Ag", "Ag", "Ag", "Ag"], "cartesian_positions_angstrom": [[-9.046, -4.094, -16.83], [-3.29, -4.104, -16.836], [-10.495, -11.478, -16.765], [-6.166, -4.103, -16.797], [-7.602, -11.464, -16.748], [-7.593, -6.572, -16.764], [-4.726, -11.456, -16.739], [-10.507, -6.577, -16.76], [-9.049, -9.02, -16.704], [-4.728, -6.563, -16.759], [-3.286, -9.012, -16.704], [-6.161, -9.004, -16.702], [-7.607, -1.691, -16.647], [-4.721, -1.708, -16.664], [-1.841, -1.698, -16.624], [-1.824, -4.747, -14.567], [-7.644, -4.834, -14.496], [-4.7, -0.034, -14.452], [-7.587, 0.014, -14.413], [-10.498, -9.729, -14.37], [-4.688, -4.817, -14.479], [-1.819, -0.005, -14.372], [-9.031, -7.305, -14.343], [-7.593, -9.744, -14.314], [-3.286, -7.294, -14.295], [-4.72, -9.749, -14.256], [-6.132, -7.287, -14.227], [-6.159, -2.447, -14.092], [-9.035, -2.357, -13.991], [-3.277, -2.376, -13.74], [-8.685, -6.027, -12.097], [-0.05, -0.203, -12.028], [-4.35, -6.216, -12.077], [-10.764, -10.935, -11.933], [-6.437, -4.452, -11.932], [-4.161, -0.234, -11.945], [-6.45, -10.703, -11.892], [-2.248, -4.469, -11.856], [-8.673, -7.617, -9.899], [-10.816, -9.212, -9.847], [-4.31, -7.66, -9.828], [-8.674, -1.543, -9.739], [-6.5, -9.134, -9.737], [-6.481, -3.02, -9.691], [-4.296, -1.539, -9.661], [-2.153, -3.058, -9.618], [-8.656, -6.182, -7.634], [-4.325, -6.161, -7.615], [-10.836, -10.694, -7.615], [-8.659, 0.025, -7.591], [-6.498, -4.629, -7.588], [-6.496, -10.706, -7.592], [-8.671, -12.216, -7.556], [-2.148, -4.655, -7.541], [-8.672, -7.665, -5.42], [-4.336, -7.665, -5.42], [-4.336, -1.533, -5.42], [-8.672, -1.533, -5.42], [-6.504, -3.066, -5.42], [-2.168, -3.066, -5.42], [-6.504, -9.198, -5.42], [-10.84, -9.198, -5.42], [-6.504, -4.599, -3.252], [-2.168, -4.599, -3.252], [-6.504, -10.731, -3.252], [-10.84, -10.731, -3.252], [-4.336, 0.0, -3.252], [0.0, 0.0, -3.252], [-4.336, -6.132, -3.252], [-8.672, -6.132, -3.252], [-4.336, -1.533, -1.084], [-8.672, -1.533, -1.084], [-4.336, -7.665, -1.084], [-8.672, -7.665, -1.084], [-6.504, -9.198, -1.084], [-10.84, -9.198, -1.084], [-2.168, -3.066, -1.084], [-6.504, -3.066, -1.084], [-6.504, -10.731, 1.084], [-10.84, -10.731, 1.084], [-2.168, -4.599, 1.084], [-6.504, -4.599, 1.084], [-4.336, -6.132, 1.084], [-8.672, -6.132, 1.084], [0.0, 0.0, 1.084], [-4.336, 0.0, 1.084], [-4.336, -7.665, 3.252], [-8.672, -7.665, 3.252], [-8.672, -1.533, 3.252], [-4.336, -1.533, 3.252], [-2.168, -3.066, 3.252], [-6.504, -3.066, 3.252], [-10.84, -9.198, 3.252], [-6.504, -9.198, 3.252], [-2.168, -4.599, 5.42], [-6.504, -4.599, 5.42], [-10.84, -10.731, 5.42], [-6.504, -10.731, 5.42], [0.0, 0.0, 5.42], [-4.336, 0.0, 5.42], [-8.672, -6.132, 5.42], [-4.336, -6.132, 5.42], [-8.671, -1.588, 7.538], [-6.517, -9.158, 7.569], [-10.841, -9.166, 7.586], [-4.346, -1.559, 7.587], [-4.345, -7.64, 7.592], [-8.679, -7.63, 7.608], [-2.175, -3.092, 7.613], [-6.505, -3.112, 7.633], [-4.346, -12.245, 9.604], [-8.679, -12.221, 9.694], [-6.494, -10.735, 9.693], [-4.354, -6.075, 9.743], [-10.868, -10.737, 9.728], [-2.164, -4.595, 9.82], [-8.682, -6.164, 9.846], [-6.538, -4.572, 9.881], [-8.752, -1.371, 11.85], [-4.323, -7.64, 11.896], [-6.387, -9.409, 11.978], [-4.32, -1.391, 11.932], [-8.668, -7.876, 11.929], [-2.187, -3.116, 12.042], [-10.954, -9.429, 12.038], [-6.564, -2.983, 12.068], [-5.555, -11.724, 13.89], [-11.323, -11.703, 14.018], [-8.442, -11.782, 14.166], [-4.085, -4.36, 14.199], [-9.902, -4.357, 14.238], [-2.667, -6.808, 14.27], [-6.979, -4.365, 14.279], [-4.101, -9.341, 14.37], [-5.542, -6.802, 14.335], [-2.636, -1.921, 14.451], [-8.449, -6.777, 14.402], [-9.879, -9.332, 14.432], [-6.98, -9.367, 14.474], [-5.587, -1.932, 14.472], [-8.434, -1.878, 14.548], [-2.634, -0.21, 16.676], [-2.653, -5.146, 16.669], [-5.55, -0.214, 16.697], [-5.532, -5.136, 16.685], [-8.434, -0.199, 16.739], [-8.437, -5.12, 16.692], [-4.09, -7.602, 16.72], [-11.329, -10.06, 16.746], [-5.525, -10.057, 16.764], [-6.978, -7.584, 16.742], [-9.894, -7.589, 16.732], [-8.439, -10.06, 16.771], [-4.093, -2.692, 16.79], [-1.212, -2.683, 16.808], [-6.987, -2.681, 16.822], [-5.53, -3.477, 19.148], [-8.421, -3.472, 19.163], [-6.977, -5.915, 19.116], [-2.637, -3.48, 19.148], [-9.864, -5.923, 19.116], [-8.422, -8.378, 19.138], [-4.082, -5.929, 19.105], [-11.307, -8.388, 19.144], [-9.868, -10.843, 19.145], [-5.529, -8.38, 19.15], [-4.081, -10.838, 19.159], [-6.976, -1.019, 19.182], [-6.974, -10.842, 19.137], [-1.194, -1.02, 19.185], [-4.081, -1.02, 19.146], [-6.956, -4.256, 21.53], [-9.848, -4.258, 21.526], [-8.401, -6.732, 21.518], [-4.069, -4.262, 21.513], [-2.621, -6.735, 21.505], [-9.845, -9.192, 21.558], [-5.516, -6.72, 21.506], [-4.067, -9.178, 21.556], [-11.293, -11.629, 21.561], [-6.962, -9.186, 21.553], [-5.513, -11.624, 21.55], [-8.404, -1.822, 21.612], [-8.4, -11.63, 21.541], [-2.628, -1.824, 21.591], [-5.512, -1.824, 21.574]]}}, {"contact_face": "(110)", "contact_strains_percent": [-0.4, -0.4], "area_angstrom2": 106.4, "formula": "Ag85Ga52Sb52", "electron_barrier_eV": 0.44, "hole_barrier_eV": 0.1, "interface_energy_J_per_m2": 0.68, "k_mesh": [4, 2, 1], "largest_force_eV_per_angstrom": 0.021, "relaxation_settled": true, "thickest_mixed_layer_angstrom": 0.0, "contact_atoms": 85, "contact_atoms_over_3.6_angstrom_from_the_semiconductors": 57, "structure_from_the_learned_potential": {"lattice_angstrom": [[8.672, 0.0, 0.0], [0.0, 12.264, 0.0], [-0.082, -0.021, 42.166]], "species": ["Ag", "Ag", "Ag", "Ag", "Ag", "Ag", "Ag", "Ag", "Ag", "Ag", "Ag", "Ag", "Ag", "Ag", "Ag", "Ag", "Ag", "Ag", "Ag", "Ag", "Ag", "Ag", "Ag", "Ag", "Ag", "Ag", "Ag", "Ag", "Ag", "Ga", "Sb", "Ga", "Sb", "Sb", "Ga", "Ga", "Sb", "Ga", "Sb", "Sb", "Sb", "Ga", "Sb", "Ga", "Ga", "Sb", "Ga", "Sb", "Ga", "Sb", "Sb", "Ga", "Ga", "Ga", "Sb", "Sb", "Ga", "Ga", "Ga", "Sb", "Sb", "Sb", "Sb", "Sb", "Sb", "Ga", "Ga", "Ga", "Ga", "Sb", "Sb", "Sb", "Sb", "Ga", "Ga", "Ga", "Ga", "Sb", "Sb", "Sb", "Sb", "Ga", "Ga", "Ga", "Ga", "Sb", "Sb", "Sb", "Sb", "Ga", "Ga", "Ga", "Ga", "Sb", "Sb", "Sb", "Sb", "Ga", "Ga", "Ga", "Ga", "Sb", "Sb", "Sb", "Sb", "Ga", "Ga", "Ga", "Ga", "Sb", "Sb", "Ga", "Ga", "Sb", "Ga", "Ga", "Sb", "Ga", "Ga", "Sb", "Ga", "Sb", "Sb", "Ga", "Sb", "Sb", "Ga", "Ga", "Sb", "Sb", "Ga", "Sb", "Ga", "Ag", "Ag", "Ag", "Ag", "Ag", "Ag", "Ag", "Ag", "Ag", "Ag", "Ag", "Ag", "Ag", "Ag", "Ag", "Ag", "Ag", "Ag", "Ag", "Ag", "Ag", "Ag", "Ag", "Ag", "Ag", "Ag", "Ag", "Ag", "Ag", "Ag", "Ag", "Ag", "Ag", "Ag", "Ag", "Ag", "Ag", "Ag", "Ag", "Ag", "Ag", "Ag", "Ag", "Ag", "Ag", "Ag", "Ag", "Ag", "Ag", "Ag", "Ag", "Ag", "Ag", "Ag", "Ag", "Ag"], "cartesian_positions_angstrom": [[8.399, 4.929, -19.3], [2.636, 9.149, -19.283], [5.534, 4.931, -19.275], [5.502, 9.14, -19.264], [8.416, 9.137, -19.244], [2.613, 4.932, -19.226], [8.406, 0.906, -19.162], [2.626, 0.883, -19.167], [5.514, 0.89, -19.161], [1.202, 7.054, -17.895], [6.957, 7.08, -17.895], [4.067, 7.026, -17.9], [4.069, 2.904, -17.737], [6.965, 11.146, -17.74], [1.166, 11.164, -17.71], [1.177, 2.887, -17.683], [6.956, 2.867, -17.645], [4.063, 11.171, -17.669], [8.415, 5.086, -16.546], [5.513, 5.074, -16.474], [2.642, 8.988, -16.463], [5.498, 8.995, -16.402], [2.661, 5.003, -16.329], [8.406, 9.068, -16.299], [2.602, 0.919, -16.149], [5.503, 0.901, -16.108], [8.375, 0.94, -16.076], [6.947, 6.962, -14.945], [1.247, 7.019, -14.934], [6.566, 2.758, -14.461], [4.303, 11.002, -14.401], [2.224, 2.75, -14.336], [8.653, 11.15, -14.166], [4.373, 4.433, -14.082], [6.568, 9.496, -14.04], [2.045, 9.489, -14.006], [0.078, 4.393, -13.958], [4.346, 6.127, -12.009], [6.508, 7.705, -11.992], [2.176, 7.702, -11.985], [6.493, 1.578, -11.976], [4.358, 12.27, -11.955], [2.198, 1.535, -11.922], [8.676, 6.133, -11.904], [8.66, 0.105, -11.804], [4.346, 10.718, -9.792], [6.484, 3.087, -9.792], [4.338, 4.651, -9.774], [2.194, 3.089, -9.771], [0.005, 10.719, -9.744], [8.675, 4.6, -9.734], [2.176, 9.194, -9.753], [6.51, 9.192, -9.749], [4.342, 12.259, -7.604], [6.501, 1.547, -7.608], [2.176, 1.54, -7.6], [8.673, 12.274, -7.584], [4.338, 6.134, -7.585], [8.676, 6.131, -7.58], [6.508, 7.659, -7.584], [2.17, 7.662, -7.585], [0.0, 10.731, -5.42], [0.0, 4.599, -5.42], [4.336, 10.731, -5.42], [4.336, 4.599, -5.42], [2.168, 3.066, -5.42], [2.168, 9.198, -5.42], [6.504, 3.066, -5.42], [6.504, 9.198, -5.42], [2.168, 1.533, -3.252], [2.168, 7.665, -3.252], [6.504, 1.533, -3.252], [6.504, 7.665, -3.252], [4.336, 6.132, -3.252], [4.336, 0.0, -3.252], [0.0, 6.132, -3.252], [0.0, 0.0, -3.252], [4.336, 4.599, -1.084], [4.336, 10.731, -1.084], [0.0, 4.599, -1.084], [0.0, 10.731, -1.084], [6.504, 9.198, -1.084], [6.504, 3.066, -1.084], [2.168, 9.198, -1.084], [2.168, 3.066, -1.084], [6.504, 7.665, 1.084], [6.504, 1.533, 1.084], [2.168, 7.665, 1.084], [2.168, 1.533, 1.084], [0.0, 0.0, 1.084], [0.0, 6.132, 1.084], [4.336, 0.0, 1.084], [4.336, 6.132, 1.084], [0.0, 10.731, 3.252], [0.0, 4.599, 3.252], [4.336, 10.731, 3.252], [4.336, 4.599, 3.252], [2.168, 3.066, 3.252], [2.168, 9.198, 3.252], [6.504, 3.066, 3.252], [6.504, 9.198, 3.252], [2.168, 1.533, 5.42], [2.168, 7.665, 5.42], [6.504, 1.533, 5.42], [6.504, 7.665, 5.42], [4.336, 6.132, 5.42], [4.336, 0.0, 5.42], [0.0, 6.132, 5.42], [0.0, 0.0, 5.42], [8.664, 4.592, 7.565], [8.67, 10.718, 7.583], [6.5, 9.196, 7.584], [2.171, 9.194, 7.587], [4.33, 4.641, 7.601], [2.184, 3.082, 7.594], [6.475, 3.074, 7.607], [4.337, 10.723, 7.614], [8.648, 0.104, 9.642], [8.659, 6.125, 9.735], [2.189, 1.528, 9.748], [4.351, 12.266, 9.778], [6.481, 1.575, 9.8], [2.162, 7.691, 9.814], [4.334, 6.12, 9.833], [6.493, 7.696, 9.82], [0.068, 4.378, 11.786], [2.037, 9.485, 11.826], [6.55, 9.49, 11.869], [4.362, 4.422, 11.903], [8.639, 11.139, 11.999], [2.218, 2.742, 12.159], [4.288, 10.997, 12.216], [6.55, 2.747, 12.292], [1.191, 7.017, 12.752], [6.882, 6.947, 12.768], [8.309, 0.925, 13.906], [5.441, 0.894, 13.93], [2.538, 0.905, 13.973], [2.597, 4.979, 14.132], [8.341, 9.05, 14.126], [5.432, 8.984, 14.218], [2.576, 8.976, 14.292], [5.453, 5.064, 14.308], [8.353, 5.072, 14.364], [6.892, 2.854, 15.469], [3.996, 11.157, 15.493], [1.112, 2.874, 15.508], [1.099, 11.151, 15.53], [4.004, 2.89, 15.555], [6.897, 11.13, 15.561], [3.999, 7.01, 15.719], [1.137, 7.036, 15.714], [6.892, 7.065, 15.719], [2.543, 4.915, 17.042], [5.443, 0.875, 16.982], [8.336, 0.889, 16.985], [2.556, 0.867, 16.989], [8.346, 9.12, 17.067], [5.43, 9.122, 17.083], [5.463, 4.914, 17.103], [2.564, 9.132, 17.107], [8.327, 4.912, 17.12], [6.89, 11.146, 18.523], [6.889, 7.029, 18.559], [6.885, 2.87, 18.512], [4.003, 11.153, 18.519], [3.994, 7.003, 18.559], [3.993, 2.887, 18.514], [1.101, 11.15, 18.522], [1.107, 7.016, 18.554], [1.113, 2.88, 18.51], [5.435, 9.095, 19.993], [5.446, 4.93, 19.996], [5.438, 0.885, 19.994], [2.552, 9.096, 19.994], [2.545, 4.932, 19.992], [2.55, 0.882, 19.994], [8.335, 9.096, 19.994], [8.328, 4.929, 19.994], [8.332, 0.889, 19.994], [3.991, 7.002, 21.427], [3.988, 2.884, 21.472], [3.996, 11.151, 21.468], [1.103, 7.015, 21.432], [1.108, 2.877, 21.476], [1.096, 11.148, 21.466], [6.884, 7.028, 21.43], [6.879, 2.868, 21.476], [6.886, 11.145, 21.464]]}, "structure_relaxed_in_r2scan": {"lattice_angstrom": [[8.672, 0.0, 0.0], [0.0, 12.264, 0.0], [-0.07, -0.016, 42.12]], "species": ["Ag", "Ag", "Ag", "Ag", "Ag", "Ag", "Ag", "Ag", "Ag", "Ag", "Ag", "Ag", "Ag", "Ag", "Ag", "Ag", "Ag", "Ag", "Ag", "Ag", "Ag", "Ag", "Ag", "Ag", "Ag", "Ag", "Ag", "Ag", "Ag", "Ga", "Sb", "Ga", "Sb", "Sb", "Ga", "Ga", "Sb", "Ga", "Sb", "Sb", "Sb", "Ga", "Sb", "Ga", "Ga", "Sb", "Ga", "Sb", "Ga", "Sb", "Sb", "Ga", "Ga", "Ga", "Sb", "Sb", "Ga", "Ga", "Ga", "Sb", "Sb", "Sb", "Sb", "Sb", "Sb", "Ga", "Ga", "Ga", "Ga", "Sb", "Sb", "Sb", "Sb", "Ga", "Ga", "Ga", "Ga", "Sb", "Sb", "Sb", "Sb", "Ga", "Ga", "Ga", "Ga", "Sb", "Sb", "Sb", "Sb", "Ga", "Ga", "Ga", "Ga", "Sb", "Sb", "Sb", "Sb", "Ga", "Ga", "Ga", "Ga", "Sb", "Sb", "Sb", "Sb", "Ga", "Ga", "Ga", "Ga", "Sb", "Sb", "Ga", "Ga", "Sb", "Ga", "Ga", "Sb", "Ga", "Ga", "Sb", "Ga", "Sb", "Sb", "Ga", "Sb", "Sb", "Ga", "Ga", "Sb", "Sb", "Ga", "Sb", "Ga", "Ag", "Ag", "Ag", "Ag", "Ag", "Ag", "Ag", "Ag", "Ag", "Ag", "Ag", "Ag", "Ag", "Ag", "Ag", "Ag", "Ag", "Ag", "Ag", "Ag", "Ag", "Ag", "Ag", "Ag", "Ag", "Ag", "Ag", "Ag", "Ag", "Ag", "Ag", "Ag", "Ag", "Ag", "Ag", "Ag", "Ag", "Ag", "Ag", "Ag", "Ag", "Ag", "Ag", "Ag", "Ag", "Ag", "Ag", "Ag", "Ag", "Ag", "Ag", "Ag", "Ag", "Ag", "Ag", "Ag"], "cartesian_positions_angstrom": [[8.398, 4.929, -19.285], [2.637, 9.139, -19.28], [5.538, 4.934, -19.264], [5.494, 9.13, -19.262], [8.415, 9.129, -19.249], [2.61, 4.932, -19.23], [8.406, 0.91, -19.156], [2.627, 0.884, -19.163], [5.51, 0.892, -19.155], [1.205, 7.048, -17.898], [6.96, 7.078, -17.895], [4.068, 7.016, -17.888], [4.073, 2.91, -17.72], [6.964, 11.14, -17.721], [1.168, 11.157, -17.707], [1.179, 2.894, -17.675], [6.961, 2.872, -17.643], [4.068, 11.164, -17.676], [8.426, 5.091, -16.547], [5.527, 5.072, -16.469], [2.639, 8.984, -16.482], [5.506, 8.991, -16.414], [2.66, 5.008, -16.344], [8.412, 9.046, -16.332], [2.605, 0.921, -16.188], [5.506, 0.901, -16.145], [8.382, 0.914, -16.114], [6.961, 6.983, -14.969], [1.236, 7.024, -14.959], [6.531, 2.738, -14.469], [4.303, 10.994, -14.391], [2.213, 2.755, -14.378], [8.651, 11.138, -14.178], [4.364, 4.428, -14.073], [6.564, 9.486, -14.043], [2.046, 9.465, -14.028], [0.044, 4.376, -13.961], [4.341, 6.143, -12.023], [6.505, 7.723, -11.984], [2.168, 7.716, -11.98], [6.486, 1.58, -11.97], [4.357, 12.259, -11.943], [2.202, 1.542, -11.941], [8.669, 6.13, -11.921], [8.661, 0.107, -11.807], [4.343, 10.718, -9.783], [6.478, 3.094, -9.791], [4.335, 4.666, -9.786], [2.194, 3.092, -9.784], [0.003, 10.722, -9.746], [8.672, 4.606, -9.741], [2.172, 9.196, -9.743], [6.509, 9.196, -9.737], [4.34, 12.264, -7.602], [6.499, 1.55, -7.612], [2.176, 1.546, -7.608], [8.672, 12.278, -7.586], [4.336, 6.137, -7.584], [8.676, 6.129, -7.578], [6.508, 7.657, -7.58], [2.168, 7.662, -7.58], [0.0, 10.731, -5.42], [0.0, 4.599, -5.42], [4.336, 10.731, -5.42], [4.336, 4.599, -5.42], [2.168, 3.066, -5.42], [2.168, 9.198, -5.42], [6.504, 3.066, -5.42], [6.504, 9.198, -5.42], [2.168, 1.533, -3.252], [2.168, 7.665, -3.252], [6.504, 1.533, -3.252], [6.504, 7.665, -3.252], [4.336, 6.132, -3.252], [4.336, 0.0, -3.252], [0.0, 6.132, -3.252], [0.0, 0.0, -3.252], [4.336, 4.599, -1.084], [4.336, 10.731, -1.084], [0.0, 4.599, -1.084], [0.0, 10.731, -1.084], [6.504, 9.198, -1.084], [6.504, 3.066, -1.084], [2.168, 9.198, -1.084], [2.168, 3.066, -1.084], [6.504, 7.665, 1.084], [6.504, 1.533, 1.084], [2.168, 7.665, 1.084], [2.168, 1.533, 1.084], [0.0, 0.0, 1.084], [0.0, 6.132, 1.084], [4.336, 0.0, 1.084], [4.336, 6.132, 1.084], [0.0, 10.731, 3.252], [0.0, 4.599, 3.252], [4.336, 10.731, 3.252], [4.336, 4.599, 3.252], [2.168, 3.066, 3.252], [2.168, 9.198, 3.252], [6.504, 3.066, 3.252], [6.504, 9.198, 3.252], [2.168, 1.533, 5.42], [2.168, 7.665, 5.42], [6.504, 1.533, 5.42], [6.504, 7.665, 5.42], [4.336, 6.132, 5.42], [4.336, 0.0, 5.42], [0.0, 6.132, 5.42], [0.0, 0.0, 5.42], [8.664, 4.594, 7.57], [8.668, 10.717, 7.584], [6.498, 9.2, 7.576], [2.168, 9.197, 7.58], [4.328, 4.649, 7.612], [2.184, 3.077, 7.602], [6.472, 3.076, 7.605], [4.335, 10.722, 7.609], [8.648, 0.102, 9.644], [8.655, 6.122, 9.749], [2.19, 1.535, 9.766], [4.347, 12.257, 9.77], [6.475, 1.578, 9.796], [2.157, 7.708, 9.809], [4.329, 6.131, 9.847], [6.491, 7.715, 9.814], [0.028, 4.37, 11.792], [2.03, 9.453, 11.858], [6.539, 9.477, 11.876], [4.349, 4.419, 11.902], [8.631, 11.125, 12.011], [2.197, 2.748, 12.2], [4.282, 10.987, 12.211], [6.512, 2.726, 12.302], [1.181, 7.017, 12.79], [6.897, 6.968, 12.801], [8.316, 0.902, 13.945], [5.441, 0.888, 13.971], [2.54, 0.913, 14.018], [2.598, 4.988, 14.166], [8.347, 9.032, 14.167], [5.44, 8.979, 14.241], [2.574, 8.971, 14.321], [5.464, 5.062, 14.31], [8.364, 5.077, 14.376], [6.895, 2.857, 15.475], [4.002, 11.152, 15.508], [1.114, 2.88, 15.511], [1.102, 11.146, 15.537], [4.008, 2.895, 15.553], [6.897, 11.126, 15.555], [4.001, 7.002, 15.72], [1.139, 7.031, 15.731], [6.896, 7.065, 15.73], [2.544, 4.917, 17.061], [5.443, 0.878, 16.988], [8.338, 0.896, 16.991], [2.56, 0.87, 16.996], [8.349, 9.115, 17.083], [5.426, 9.116, 17.094], [5.47, 4.918, 17.102], [2.569, 9.126, 17.116], [8.33, 4.913, 17.117], [6.889, 11.149, 18.5], [6.892, 7.027, 18.559], [6.891, 2.878, 18.511], [4.003, 11.151, 18.524], [3.998, 7.002, 18.554], [3.999, 2.89, 18.495], [1.109, 11.154, 18.515], [1.105, 7.016, 18.554], [1.109, 2.884, 18.505], [5.444, 9.096, 19.978], [5.436, 4.929, 19.979], [5.442, 0.893, 19.979], [2.553, 9.086, 19.978], [2.555, 4.927, 19.978], [2.556, 0.903, 19.979], [8.334, 9.112, 19.978], [8.336, 4.929, 19.978], [8.333, 0.872, 19.979], [3.997, 7.001, 21.403], [3.998, 2.889, 21.463], [4.0, 11.15, 21.432], [1.103, 7.016, 21.401], [1.107, 2.882, 21.452], [1.107, 11.152, 21.443], [6.891, 7.025, 21.398], [6.889, 2.877, 21.448], [6.888, 11.149, 21.456]]}}, {"contact_face": "(111)", "contact_strains_percent": [2.9, -3.5], "area_angstrom2": 79.8, "formula": "Ag66Ga36Sb36", "electron_barrier_eV": 0.43, "hole_barrier_eV": 0.11, "interface_energy_J_per_m2": 0.65, "k_mesh": [4, 4, 1], "largest_force_eV_per_angstrom": 0.025, "relaxation_settled": true, "thickest_mixed_layer_angstrom": 0.0, "contact_atoms": 66, "contact_atoms_over_3.6_angstrom_from_the_semiconductors": 44, "structure_from_the_learned_potential": {"lattice_angstrom": [[4.336, 6.132, 0.0], [-8.672, 6.132, 0.0], [2.086, -1.214, 40.582]], "species": ["Ag", "Ag", "Ag", "Ag", "Ag", "Ag", "Ag", "Ag", "Ag", "Ag", "Ag", "Ag", "Ag", "Ag", "Ag", "Ag", "Ag", "Ag", "Ag", "Ag", "Ag", "Ag", "Ga", "Ga", "Sb", "Sb", "Sb", "Ga", "Sb", "Sb", "Sb", "Ga", "Ga", "Ga", "Ga", "Ga", "Ga", "Sb", "Sb", "Sb", "Sb", "Sb", "Sb", "Ga", "Ga", "Ga", "Sb", "Sb", "Sb", "Ga", "Ga", "Ga", "Sb", "Sb", "Sb", "Ga", "Ga", "Ga", "Sb", "Sb", "Sb", "Ga", "Ga", "Ga", "Sb", "Sb", "Sb", "Ga", "Ga", "Ga", "Sb", "Sb", "Sb", "Ga", "Ga", "Ga", "Sb", "Sb", "Sb", "Ga", "Ga", "Ga", "Ga", "Ga", "Ga", "Sb", "Sb", "Sb", "Sb", "Ga", "Sb", "Sb", "Ga", "Ga", "Ag", "Ag", "Ag", "Ag", "Ag", "Ag", "Ag", "Ag", "Ag", "Ag", "Ag", "Ag", "Ag", "Ag", "Ag", "Ag", "Ag", "Ag", "Ag", "Ag", "Ag", "Ag", "Ag", "Ag", "Ag", "Ag", "Ag", "Ag", "Ag", "Ag", "Ag", "Ag", "Ag", "Ag", "Ag", "Ag", "Ag", "Ag", "Ag", "Ag", "Ag", "Ag", "Ag", "Ag"], "cartesian_positions_angstrom": [[-4.451, 11.98, -16.772], [-6.013, 6.407, -16.752], [1.472, 5.251, -16.734], [-2.504, 9.805, -16.734], [-3.263, 6.955, -16.725], [-0.496, 7.506, -16.721], [-1.332, 4.709, -16.699], [0.651, 2.536, -16.699], [-2.089, 1.926, -16.694], [-5.244, 9.205, -16.674], [-4.072, 4.141, -16.661], [-2.056, 8.267, -14.484], [-7.6, 7.001, -14.477], [-0.078, 5.799, -14.411], [2.669, 6.345, -14.396], [-4.794, 7.625, -14.361], [-2.845, 5.361, -14.257], [0.695, 8.689, -14.259], [-5.56, 4.827, -14.234], [-0.918, 3.11, -14.215], [-4.023, 10.416, -14.207], [1.87, 3.62, -14.135], [-4.344, 12.215, -12.093], [-4.375, 6.004, -12.029], [-6.489, 7.749, -11.949], [-2.146, 1.669, -11.923], [-2.201, 7.598, -11.879], [0.049, 6.164, -11.876], [-4.325, 10.765, -9.829], [-4.365, 4.583, -9.78], [0.031, 4.606, -9.747], [-2.192, 9.196, -9.746], [-6.476, 9.231, -9.732], [-2.16, 3.123, -9.702], [-4.328, 12.26, -7.615], [-4.338, 6.118, -7.604], [0.005, 6.144, -7.584], [-6.493, 7.661, -7.59], [-2.177, 7.66, -7.585], [2.175, 7.665, -7.581], [-4.336, 4.599, -5.42], [-4.336, 10.731, -5.42], [0.0, 4.599, -5.42], [-2.168, 9.198, -5.42], [-6.504, 9.198, -5.42], [-2.168, 3.066, -5.42], [-2.168, 7.665, -3.252], [-6.504, 7.665, -3.252], [-2.168, 1.533, -3.252], [-4.336, 6.132, -3.252], [-4.336, 12.264, -3.252], [0.0, 6.132, -3.252], [-4.336, 4.599, -1.084], [-4.336, 10.731, -1.084], [0.0, 4.599, -1.084], [-2.168, 9.198, -1.084], [-6.504, 9.198, -1.084], [-2.168, 3.066, -1.084], [-2.168, 7.665, 1.084], [-6.504, 7.665, 1.084], [-2.168, 1.533, 1.084], [-4.336, 6.132, 1.084], [4.336, 6.132, 1.084], [0.0, 6.132, 1.084], [-4.336, 4.599, 3.252], [-4.336, 10.731, 3.252], [0.0, 4.599, 3.252], [-2.168, 9.198, 3.252], [-6.504, 9.198, 3.252], [-2.168, 3.066, 3.252], [-2.168, 7.665, 5.42], [-6.504, 7.665, 5.42], [-2.168, 1.533, 5.42], [-4.336, 6.132, 5.42], [4.336, 6.132, 5.42], [0.0, 6.132, 5.42], [-0.014, 4.585, 7.578], [-4.337, 10.726, 7.582], [-4.334, 4.6, 7.594], [-6.506, 9.197, 7.591], [-2.179, 3.053, 7.605], [-2.167, 9.198, 7.611], [0.0, 0.026, 9.722], [-0.038, 6.141, 9.723], [-4.32, 6.173, 9.736], [-6.498, 7.666, 9.763], [2.137, 7.634, 9.774], [-2.165, 7.703, 9.824], [-0.077, 4.554, 11.853], [2.157, 3.108, 11.89], [-4.29, 4.673, 11.939], [-4.32, 10.81, 11.942], [-2.199, 2.894, 12.03], [-2.134, 9.144, 12.089], [-4.45, 6.554, 14.179], [-1.674, 7.209, 14.171], [-7.236, 6.052, 14.209], [-0.495, 2.188, 14.214], [1.13, 7.765, 14.236], [-2.46, 4.439, 14.346], [3.037, 5.521, 14.333], [-3.665, 9.296, 14.388], [-6.42, 8.752, 14.405], [-5.255, 3.788, 14.472], [0.284, 5.064, 14.478], [-0.064, 0.573, 16.674], [-3.232, 7.751, 16.684], [-2.038, 2.788, 16.69], [-5.971, 7.181, 16.682], [-0.453, 8.302, 16.713], [0.707, 3.334, 16.724], [-5.215, 10.02, 16.722], [-1.284, 5.579, 16.741], [1.523, 6.136, 16.732], [-2.471, 10.582, 16.732], [-4.026, 4.99, 16.742], [1.915, 4.506, 19.111], [1.138, 1.718, 19.08], [-4.006, 11.204, 19.092], [-0.05, 6.728, 19.113], [-0.841, 3.944, 19.108], [-1.623, 1.168, 19.092], [-2.023, 8.953, 19.074], [-2.82, 6.178, 19.117], [-3.594, 3.377, 19.099], [-4.781, 8.403, 19.081], [-5.58, 5.62, 19.105], [0.371, 5.119, 21.49], [-0.428, 2.327, 21.495], [3.13, 5.679, 21.484], [-1.614, 7.355, 21.49], [-2.382, 4.55, 21.493], [1.15, 7.908, 21.492], [-3.572, 9.575, 21.464], [-4.373, 6.81, 21.495], [-5.149, 4.012, 21.45], [-6.342, 9.027, 21.479], [-7.128, 6.254, 21.471]]}, "structure_relaxed_in_r2scan": {"lattice_angstrom": [[4.336, 6.132, 0.0], [-8.672, 6.132, 0.0], [2.158, -1.141, 40.547]], "species": ["Ag", "Ag", "Ag", "Ag", "Ag", "Ag", "Ag", "Ag", "Ag", "Ag", "Ag", "Ag", "Ag", "Ag", "Ag", "Ag", "Ag", "Ag", "Ag", "Ag", "Ag", "Ag", "Ga", "Ga", "Sb", "Sb", "Sb", "Ga", "Sb", "Sb", "Sb", "Ga", "Ga", "Ga", "Ga", "Ga", "Ga", "Sb", "Sb", "Sb", "Sb", "Sb", "Sb", "Ga", "Ga", "Ga", "Sb", "Sb", "Sb", "Ga", "Ga", "Ga", "Sb", "Sb", "Sb", "Ga", "Ga", "Ga", "Sb", "Sb", "Sb", "Ga", "Ga", "Ga", "Sb", "Sb", "Sb", "Ga", "Ga", "Ga", "Sb", "Sb", "Sb", "Ga", "Ga", "Ga", "Sb", "Sb", "Sb", "Ga", "Ga", "Ga", "Ga", "Ga", "Ga", "Sb", "Sb", "Sb", "Sb", "Ga", "Sb", "Sb", "Ga", "Ga", "Ag", "Ag", "Ag", "Ag", "Ag", "Ag", "Ag", "Ag", "Ag", "Ag", "Ag", "Ag", "Ag", "Ag", "Ag", "Ag", "Ag", "Ag", "Ag", "Ag", "Ag", "Ag", "Ag", "Ag", "Ag", "Ag", "Ag", "Ag", "Ag", "Ag", "Ag", "Ag", "Ag", "Ag", "Ag", "Ag", "Ag", "Ag", "Ag", "Ag", "Ag", "Ag", "Ag", "Ag"], "cartesian_positions_angstrom": [[-4.46, 11.965, -16.751], [-6.02, 6.391, -16.741], [1.46, 5.239, -16.732], [-2.518, 9.787, -16.706], [-3.267, 6.947, -16.71], [-0.507, 7.502, -16.708], [-1.345, 4.702, -16.694], [0.634, 2.518, -16.689], [-2.1, 1.917, -16.676], [-5.263, 9.189, -16.661], [-4.083, 4.133, -16.652], [-2.057, 8.263, -14.458], [-7.6, 6.995, -14.472], [-0.079, 5.795, -14.42], [2.663, 6.336, -14.399], [-4.798, 7.633, -14.372], [-2.845, 5.352, -14.257], [0.697, 8.69, -14.256], [-5.559, 4.826, -14.219], [-0.919, 3.104, -14.212], [-4.03, 10.408, -14.193], [1.858, 3.614, -14.118], [-4.321, 12.18, -12.117], [-4.363, 6.033, -12.041], [-6.485, 7.768, -11.933], [-2.128, 1.646, -11.912], [-2.169, 7.599, -11.851], [0.075, 6.124, -11.887], [-4.319, 10.777, -9.82], [-4.361, 4.6, -9.788], [0.035, 4.602, -9.728], [-2.183, 9.214, -9.733], [-6.466, 9.245, -9.714], [-2.161, 3.134, -9.709], [-4.327, 12.264, -7.61], [-4.339, 6.12, -7.604], [0.004, 6.15, -7.58], [-6.493, 7.667, -7.586], [-2.176, 7.665, -7.586], [2.178, 7.675, -7.589], [-4.336, 4.599, -5.42], [-4.336, 10.731, -5.42], [0.0, 4.599, -5.42], [-2.168, 9.198, -5.42], [-6.504, 9.198, -5.42], [-2.168, 3.066, -5.42], [-2.168, 7.665, -3.252], [-6.504, 7.665, -3.252], [-2.168, 1.533, -3.252], [-4.336, 6.132, -3.252], [-4.336, 12.264, -3.252], [0.0, 6.132, -3.252], [-4.336, 4.599, -1.084], [-4.336, 10.731, -1.084], [0.0, 4.599, -1.084], [-2.168, 9.198, -1.084], [-6.504, 9.198, -1.084], [-2.168, 3.066, -1.084], [-2.168, 7.665, 1.084], [-6.504, 7.665, 1.084], [-2.168, 1.533, 1.084], [-4.336, 6.132, 1.084], [4.336, 6.132, 1.084], [0.0, 6.132, 1.084], [-4.336, 4.599, 3.252], [-4.336, 10.731, 3.252], [0.0, 4.599, 3.252], [-2.168, 9.198, 3.252], [-6.504, 9.198, 3.252], [-2.168, 3.066, 3.252], [-2.168, 7.665, 5.42], [-6.504, 7.665, 5.42], [-2.168, 1.533, 5.42], [-4.336, 6.132, 5.42], [4.336, 6.132, 5.42], [0.0, 6.132, 5.42], [-0.008, 4.588, 7.578], [-4.331, 10.732, 7.583], [-4.325, 4.601, 7.592], [-6.502, 9.202, 7.588], [-2.171, 3.049, 7.605], [-2.162, 9.201, 7.605], [0.009, 0.026, 9.723], [-0.026, 6.147, 9.712], [-4.31, 6.168, 9.73], [-6.486, 7.656, 9.745], [2.151, 7.637, 9.776], [-2.159, 7.701, 9.806], [-0.037, 4.547, 11.833], [2.186, 3.056, 11.905], [-4.294, 4.658, 11.938], [-4.295, 10.78, 11.923], [-2.179, 2.906, 12.041], [-2.121, 9.083, 12.111], [-4.483, 6.536, 14.169], [-1.709, 7.2, 14.172], [-7.263, 6.03, 14.227], [-0.521, 2.163, 14.22], [1.108, 7.752, 14.226], [-2.49, 4.431, 14.377], [3.018, 5.497, 14.313], [-3.7, 9.272, 14.39], [-6.45, 8.725, 14.416], [-5.285, 3.771, 14.478], [0.249, 5.065, 14.464], [-0.079, 0.562, 16.676], [-3.247, 7.74, 16.683], [-2.052, 2.768, 16.691], [-5.98, 7.168, 16.682], [-0.457, 8.283, 16.715], [0.686, 3.326, 16.719], [-5.236, 10.021, 16.71], [-1.298, 5.564, 16.744], [1.507, 6.116, 16.719], [-2.492, 10.575, 16.737], [-4.047, 4.982, 16.727], [1.919, 4.508, 19.1], [1.144, 1.722, 19.068], [-4.004, 11.205, 19.091], [-0.046, 6.73, 19.103], [-0.83, 3.946, 19.106], [-1.623, 1.17, 19.082], [-2.016, 8.955, 19.064], [-2.817, 6.185, 19.105], [-3.588, 3.388, 19.079], [-4.778, 8.416, 19.062], [-5.574, 5.625, 19.098], [0.393, 5.145, 21.482], [-0.402, 2.345, 21.485], [3.142, 5.703, 21.47], [-1.587, 7.38, 21.474], [-2.359, 4.577, 21.48], [1.171, 7.938, 21.473], [-3.544, 9.593, 21.458], [-4.352, 6.838, 21.469], [-5.124, 4.035, 21.444], [-6.314, 9.046, 21.47], [-7.114, 6.273, 21.457]]}}], "notes_on_the_results": {"notes": ["the calculated gap is 0.2 to 0.4 eV narrower than the measured one"]}, "run_times": ["structure search with the learned potential PET-MAD, 8 runs (82 to 189 atoms): 336 to 1,402 s each on 16 vCPUs (AMD EPYC, Intel Xeon).", "r²SCAN relaxation in our DFT code, 2 runs (138 atoms): 236 to 508 s each on 16 vCPUs (AMD EPYC, Intel Xeon).", "r²SCAN single point in our DFT code (138 atoms): 814 s on 60 vCPUs (Intel Xeon).", "r²SCAN relaxation in our DFT code, 2 runs (186 to 189 atoms): 419 to 466 s each on 60 vCPUs (Intel Xeon).", "r²SCAN single point in our DFT code, 3 runs (138 to 189 atoms): 279 to 566 s each on 60 vCPUs (Intel Xeon)."]}